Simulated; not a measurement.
{"formula": "Cd3O2", "space_group": "Cc", "property": "effective masses", "method": {"name": "r²SCAN without spin–orbit coupling or phonons, as the bare bands' conductivity masses, averaged over each edge's carriers at 300 K", "program": "The DFT code and BoltzTraP2 26.3.1", "known_error": "In our tests against HSE06 with spin–orbit coupling, r²SCAN's mean masses were 8% off for the electrons of 12 semiconductors and 13% off for the holes of nine, which were mostly too light."}, "notes": ["A carrier's mass is the harmonic mean over directions.", "The distance to the next band is the least at one k-point, among the states within 0.1 eV of the edge.", "Coordinates of k are in the reciprocal axes of the conventional cell.", "The remaining notes are on the crystal's structure and ground state.", "The gap of an oxide of Zn, Cd, In or tetravalent Sn in r²SCAN is often half the real one."], "structure": {"cell": {"a": 5.826, "b": 10.12, "c": 5.962, "beta": 109.21}, "sites": [["Cd", "4a", 0.0011, 0.062, 0.0092], ["Cd", "4a", 0, 0.2221, 0.5], ["Cd", "4a", 0.4278, 0.082, 0.4991], ["O", "4a", 0.1052, 0.2499, 0.893], ["O", "4a", 0.1095, 0.414, 0.3937]], "relaxed_in": "r²SCAN", "starting_structure": "a calculated one from the Alexandria database"}, "values": {"electron_mass_mₑ": 0.42, "electron_masses_by_direction_mₑ": {"normal to the ab plane": 0.27, "along b": 0.56, "along a": 0.62}, "electron_density_of_states_mass_mₑ": 1.3, "effective_density_of_conduction_states_at_300_K_per_cm3": 3.7e+19, "conduction_bottom_at": "near k = (0.4, 0.48, 0.17)", "distance_to_the_next_conduction_band_eV": 0.84, "hole_mass_mₑ": 0.55, "hole_masses_by_direction_mₑ": {"at 9° from the normal to the ab plane": 0.26, "at 9° from a": 0.88, "along b": 2.1}, "hole_density_of_states_mass_mₑ": 1.2, "effective_density_of_valence_states_at_300_K_per_cm3": 3.4e+19, "valence_top_at": "near k = (0.4, 0, 0)", "distance_to_the_next_valence_band_eV": 0.82}, "ground_state": {"method": "r²SCAN", "program": "dft", "energy_above_hull_meV_per_atom": 89, "magnetic_order": "none"}, "run_times": {"this_property": ["r²SCAN single point with band energies, 2 runs (10 atoms, 4×4×4 k-mesh): 24 s (bands at 2 k-points) and 38 s (bands at 94 k-points) on 4 vCPUs (Intel Xeon).", "r²SCAN single point with band energies, 4 runs (10 atoms, 4×4×4 k-mesh): from 27 s (bands at 281 k-points) to 44 s (bands at 262 k-points) on 16 vCPUs (Intel Xeon), summing to 2.1 min.", "BoltzTraP2, band interpolation and Boltzmann transport (10 atoms, 2 bands, 597 irreducible k-points): 5 s on 4 vCPUs (AMD EPYC).", "Together these used 39 vCPU-minutes."]}}